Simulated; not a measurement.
{"formula": "TlCaMnCl6", "space_group": "P-3", "property": "refractive index and optical absorption", "method": {"name": "r²SCAN+U+rVV10 by independent particles, moved to HSE06's gap, without excitons, local fields, phonons or spin–orbit coupling", "program": "dft", "known_error": "We have no test on magnets, and in our tests on 54 other crystals with direct gaps over 1.2 eV, it missed the refractive index measured below the gap by 3% on average."}, "notes": ["In a magnet one shift for all transitions is crude, and those within an ion's own shell, which colour many such crystals, are missing. If p, d or f levels of Tl form a band edge, spin–orbit coupling mixes them, which can brighten a weak or forbidden transition, though not one that parity forbids.", "The onsets share the error of HSE06's gap. In our tests on 44 magnetic insulators of 3d metals, HSE06 missed the measured gap, mostly an edge of absorption, by 0.7 eV on average, and was usually too wide.", "Coordinates of k are in the reciprocal axes of the conventional cell.", "The remaining notes are on the crystal's structure and ground state.", "In our tests on five chlorides and bromides, the gap in r²SCAN with a U was up to 1.5 eV too narrow.", "r²SCAN+U+rVV10 can choose the wrong magnetic order, or give one to a crystal that really has none."], "caution": "Some of these results are doubtful; see the notes after them.", "values": {"refractive_index_at_long_wavelengths": 2.01, "electronic_permittivity": 4.04, "refractive_index_at_589_nm": 1.48, "refractive_index_at_589_nm_by_polarisation": {"across c": 1.58, "along c": 1.32}, "birefringence_at_long_wavelengths": 0.032, "birefringence_at_589_nm": 0.264, "abbe_number": null, "onset_of_direct_absorption_at_1_per_μm_eV": 1.7, "onset_above_band_gap_eV": 0.11, "onset_of_direct_absorption_at_10_per_μm_eV": 1.72, "direct_absorption_at_589_nm_per_μm": 22, "efficiency_of_an_ideal_solar_cell_0.5_μm_thick_by_direct_absorption_percent": 23.9}, "structure": {"cell": {"a": 6.766, "c": 12.338}, "sites": [["Tl", "1a", 0, 0, 0], ["Tl", "1b", 0, 0, 0.5], ["Ca", "2d", "1/3", "2/3", 0.2265], ["Mn", "2d", "1/3", "2/3", 0.7489], ["Cl", "6g", 0.0087, 0.3783, 0.6509], ["Cl", "6g", 0.0337, 0.6888, 0.8848]], "relaxed_in": "r²SCAN+U+rVV10 (U = 1.7 eV on Mn)", "starting_structure": "a calculated one from the Alexandria database"}, "ground_state": {"method": "r²SCAN+U+rVV10", "program": "dft", "energy_above_hull_meV_per_atom": 58, "magnetic_order": "antiferromagnetic"}, "notes_on_the_results": {"notes": ["Every transition is moved up by 0.55 eV, which makes the least direct gap 1.70 eV, as in HSE06. The band gap in HSE06 is 1.59 eV, and without phonons nothing is absorbed between the two.", "The transition across r²SCAN+U+rVV10's least direct gap, at a point near k = (0.05, 0.15, 0.46), is weak: its Kane energy 2|p|²/m is 0.20 eV, as a mean over polarisations (0.08 across c and 0.42 along c). No transition at that point up to 3.0 eV higher has a mean Kane energy of 1 eV. But absorption is strong just above that gap, so the transition across the least direct gap doesn't describe the edge.", "Up to 9 eV, the mean ε₂, smoothed by 0.1 eV, has 8 peaks, of which the lowest in energy and the most prominent are 3.7 at 1.8 eV, 0.96 at 3.9 eV, 2.9 at 7.0 eV and 3.7 at 7.9 eV.", "Light of 589 nm lies above the direct gap, so the index there is the real part of a complex one, which we haven't tested and which can change fast with the wavelength. The mean index rises by 0.0472 from 656 to 486 nm, for an Abbe number of 8.2, which doesn't count, since the crystal absorbs at or near those wavelengths.", "Sunlight (AM1.5G) offers 25.9 mA/cm² above the band gap of 1.59 eV, of which a film 500 nm thick on a mirror, with no reflection at its front, absorbs 20.3 by direct transitions. With only the radiative loss of a perfect absorber with that gap, a film's efficiency would be 23.9%.", "The remaining notes are on the crystal's structure and ground state.", "The crystal's relaxation began in space group P-31c with 18 atoms in the primitive cell, and didn't keep that symmetry.", "Against the structure on which the magnetic orders were first compared, the lowest one's relaxation strains the crystal by up to 1.9% and shifts atoms by up to 0.29 Å."]}, "run_times": {"this_property": ["HSE06 single point with band energies (18 atoms, 18 k-points, bands at 4 k-points, spin-polarised): 3.1 min on 16 vCPUs (Intel Xeon).", "r²SCAN+U+rVV10 single point with independent-particle optics (18 atoms, 75 k-points, 188 bands, k·p interpolation between the k-points, spin-polarised): 2.1 min on 16 vCPUs (Intel Xeon).", "r²SCAN+U+rVV10 single point with independent-particle optics (18 atoms, 75 k-points, 1 k-point for the optics, 48 empty bands, spin-polarised): 2.2 min on 16 vCPUs (Intel Xeon).", "Together these used 2.0 vCPU-hours."]}}